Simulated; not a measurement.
{"formula": "Ti3Mn2", "space_group": "P4/mmm", "property": "optical response and colour of a metal", "method": {"name": "r²SCAN", "program": "dft", "known_error": "In our tests on 21 metals, its reflectance near 633 nm missed the measured one by 4 percentage points in the median, but by 19 to 28 in copper, TiN and AuAl₂, and in an earlier test by 38 in VN."}, "notes": ["The spectrum is that of independent particles, without local fields or spin–orbit coupling. The free electrons' damping isn't calculated, but taken as 0.1 eV. The transitions between bands are smeared by 0.1 eV, and their lifetimes, which would smooth peaks and dips, are left out.", "A reflectance is a flat surface's at normal incidence, and the colour is that of its mirror reflection in daylight. They and ε are means over polarisations. The film is free-standing and has that mean ε, and the sunlight is AM1.5G. The sphere is far smaller than the wavelength, and a value for a range is a mean over photon energy. The dip is the lowest clear local minimum from 390 to 750 nm, and its place is only rough.", "These are the figures of the magnetic order that is given, and can change much with that order. The plasma energy and colour can be far off if the moments are false.", "The lowest plasmon is taken as the first energy at which ε₁ rises through zero with an ε₂ under 2, or under 5 if that zero is sharp. The strongest peak of energy loss can lie far higher. Over 8 eV ε₁ often grazes zero, so the plasmon can be many eV wide, and another zero could have counted. Its energy hasn't been tested against measurement.", "The remaining notes are on the crystal's structure and ground state.", "r²SCAN can give a metal moments that are too large, or that the real one lacks, and can choose the wrong order."], "values": {"unscreened_plasma_energy_of_free_electrons_eV": 4.28, "least_unscreened_plasma_energy_over_polarisations_eV": 2.47, "polarisation_of_plasmon_and_onset": "across c", "lowest_plasmon_eV": 9.74, "interband_onset_eV": null, "reflectance_percent": {"450 nm": 49, "550 nm": 47, "633 nm": 47, "650 nm": 48}, "permittivity_at_633_nm": {"ε1": 3.7, "ε2": 17}, "dip_in_reflectance": {"wavelength_nm": 560, "reflectance_percent": 47}, "interband_ε2": {"0.5 eV": 84, "0.75 eV": 46, "1 eV": 32, "1.25 eV": 26, "1.5 eV": 22, "2 eV": 17, "3 eV": 21, "5 eV": 9.6}, "colour_CIELAB": {"L*": 74, "a*": 1, "b*": -2, "C*": 2}, "sunlight_absorbed_by_an_opaque_piece_percent": 43, "daylight_through_a_10_nm_film_percent": 26, "width_of_hyperbolic_range_eV": 0.0, "absorption_of_a_small_sphere_in_water_um2_per_um3": {"400 to 700 nm": 12, "700 to 1350 nm": 6.1}, "mean_interband_ε2_from_800_to_2500_nm": 38}, "structure": {"cell": {"a": 3.023, "c": 15.771}, "sites": [["Ti", "1a", 0, 0, 0], ["Ti", "1d", 0.5, 0.5, 0.5], ["Ti", "2g", 0, 0, 0.1947], ["Ti", "2g", 0, 0, 0.3788], ["Mn", "2h", 0.5, 0.5, 0.0956], ["Mn", "2h", 0.5, 0.5, 0.2882]], "relaxed_in": "r²SCAN", "starting_structure": "a calculated one from the Alexandria database"}, "ground_state": {"method": "r²SCAN", "program": "dft", "energy_above_hull_meV_per_atom": 25, "magnetic_order": "ferrimagnetic"}, "notes_on_the_results": {"notes": ["The free electrons' plasma energy is 4.28 eV (4.9 across c and 2.5 along c). The plasmon is given for light polarised across c, where the crystal conducts best. That polarisation's ε₁ first rises through zero at 1.71 eV, but with an ε₂ of 17 that is too damped to count as a plasmon. The lowest zero that is sharp, or has little loss, is the plasmon at 9.74 eV.", "Up to 8 eV, the mean ε₂ of the transitions between bands has local peaks of 23 at 3.8 eV and 4.4 at 7.5 eV. For light polarised across c, the ε₂ of the transitions between bands is already over 1 at 0.3 eV, the lowest energy that is looked at, so no onset is given. A clear window, in which it stays under 1 just above the plasmon, is looked for only where the plasmon lies under 5 eV.", "The absorption of a small sphere of it in water has no strong, clear peak between 0.5 and 5 eV, but rises to 44 μm² per μm³ by 5 eV. The sphere's plasmon needs ε₁ near −3.5 and a small ε₂.", "From 1.72 eV to 1.82 eV, ε₁ is negative for one polarisation and positive for another, and that is the widest of several such stretches. But to count as hyperbolic it has to be larger in size than ε₂ in both, and no such range is 0.05 eV wide. Within that stretch it comes nearest at 1.77 eV, where ε is 1.1 + 17i across c and −1.3 + 18i along c."]}, "run_times": {"this_property": ["r²SCAN single point with independent-particle optics (10 atoms, 576 k-points, 288-point k-mesh for the optics, 164 bands, k·p interpolation between the k-points, spin-polarised): 3.6 min on 4 vCPUs (AMD EPYC)."]}}